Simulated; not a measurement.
{"formula": "Nb4VSn2", "space_group": "R-3m", "property": "magnetic ordering temperature, exchange couplings and magnons", "method": {"name": "r²SCAN linear response, with a classical Monte Carlo", "program": "The DFT code and UppASD 6.0.2"}, "notes": ["The spins are turned slightly, with all the electrons free to relax, and the energy is mapped on E = −Σ J e·e over pairs of unit vectors, so a positive J favours parallel spins.", "The model leaves out anisotropy, which can hold a collinear order against a small gain.", "The Curie–Weiss temperature is much rougher than an ordering temperature, and can have the wrong sign where couplings compete.", "A coupling's neighbours are the number of such pairs that an atom of its first site has, on average.", "An element's sites are numbered as they come in the structure.", "The values leave out spin–orbit coupling.", "The remaining notes are on the crystal's structure and ground state.", "r²SCAN can give a metal moments that are too large, or that the real one lacks, and can choose the wrong order."], "structure": {"cell": {"a": 4.733, "c": 20.046}, "sites": [["Nb", "6c", 0, 0, 0.1343], ["Nb", "6c", 0, 0, 0.4311], ["V", "3a", 0, 0, 0], ["Sn", "6c", 0, 0, 0.2787]], "relaxed_in": "r²SCAN", "starting_structure": "a calculated one from the Alexandria database"}, "values": {"curie_temperature_K": null, "mean_field_temperature_K": null, "curie_weiss_temperature_K": 596, "model_keeps_the_order": false, "magnon_bandwidth_meV": null, "mean_spins_with_what_they_induce_μB": {"V": 1.29}, "chief_couplings": [{"pair": "V–V", "distance_Å": 4.73, "neighbours": 6, "J_meV": 28.4}, {"pair": "V–V", "distance_Å": 8.2, "neighbours": 6, "J_meV": -4.8}, {"pair": "V–V", "distance_Å": 8.63, "neighbours": 6, "J_meV": 0.8}, {"pair": "V–V", "distance_Å": 9.47, "neighbours": 6, "J_meV": 2.4}, {"pair": "V–V", "distance_Å": 13.64, "neighbours": 6, "J_meV": -1.5}]}, "ground_state": {"method": "r²SCAN", "program": "dft", "energy_above_hull_meV_per_atom": 96, "magnetic_order": "ferromagnetic"}, "notes_on_the_results": {"notes": ["In this calculation it is a metal. The moment on Nb2 (0.11 μB) counts as induced, and not as a spin. Induced moments are by Hirshfeld's partitioning.", "All of one atom's couplings add up to: V +154 meV. The model fades them out between 12 and 24 Å, and each sum is of the faded ones, though the chief couplings are given whole.", "Cooled in UppASD, the model ends in a spiral with a period of about 30 Å, 4.1 meV per spin below this order. That gain is 5.1% of the cooled state's energy. In that state the V–V pairs at 8.63 Å that are parallel in this order have a mean cosine of +0.17, and the V–V pairs at 13.64 Å that are parallel in this order have a mean cosine of −0.94.", "In a classical Monte Carlo (UppASD) the cooled state orders at 385 K, against 625 K in mean field. Since that state isn't the collinear order that was calculated, neither of its temperatures is given as a value.", "The response is on a k-mesh of 864 points, with a smearing of 0.1 eV.", "A metal's distant couplings converge slowly. In our test on 142 metals of up to 16 atoms, by the force theorem, a k-mesh 1.5 times as fine, with the couplings faded out by 36 Å, changed the mean-field temperature by a median 1%. It changed those stiffnesses and magnon speeds that we would give as values by a median 3%, and one in ten by over 14%, and it reversed the order's stability against small turns in 9 of the metals."]}, "run_times": {"this_property": ["r²SCAN single point (7 atoms, 196 k-points, spin-polarised, light settings): 10 s on 4 vCPUs (Intel Xeon).", "r²SCAN single point with exchange couplings (7 atoms, 864 k-points, spin-polarised): 5.8 min on 4 vCPUs (Intel Xeon).", "UppASD, classical Heisenberg Monte Carlo temperature scan with the model's ground state (1 spin and 229 couplings per cell, supercells of some thousands of spins): 3.2 min on 2 vCPUs (AMD EPYC).", "Together these used 31 vCPU-minutes."]}}